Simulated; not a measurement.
{"formula": "URu3B2", "space_group": "P6/mmm", "property": "Raman spectrum", "method": {"name": "harmonic modes at Γ, from force constants by displacements in r²SCAN", "program": "The DFT code, with our own scripts for the modes and their symmetries", "known_error": "In our tests on 8 metals, half of 23 measured Raman lines were met within 2.1%, but three were 13 to 15% off."}, "notes": ["Only a few kinds of bond are examined in naming a mode's motion, so it may also stretch others.", "The lines' areas aren't calculated.", "Scattering by magnons is left out.", "The k-points can move a metal's low modes far: in our tests a denser mesh raised one by half in one metal, and made a large imaginary one real in another.", "The vibrations are calculated without spin–orbit coupling, which can shift them with such heavy atoms.", "The remaining notes are on the crystal's structure and ground state.", "A partly filled 5f shell has several states in r²SCAN, and a calculation can end in one that is up to 0.1 eV per atom above the lowest, with another gap and another ranking of the magnetic orders. In our tests, r²SCAN's volumes for metals with moments on uranium ran from 4% too small to 7% too large.", "DFT can miss strong correlation in the 5f bands of uranium, so the real states at the Fermi level may be quite different.", "r²SCAN can give a metal moments that are too large, or that the real one lacks, and can choose the wrong order."], "caution": "Some of these results are doubtful; see the notes after them.", "structure": {"cell": {"a": 5.472, "c": 2.982}, "sites": [["U", "1a", 0, 0, 0], ["Ru", "3g", 0.5, 0, 0.5], ["B", "2c", "1/3", "2/3", 0]], "relaxed_in": "r²SCAN", "starting_structure": "a calculated one from the Materials Project"}, "values": {"lines_allowed_by_symmetry": 1, "strongest_line_cm-1": 587, "strongest_line_percent_of_area": null, "strongest_line_efficiency_1e-9_per_cm_per_sr": null, "total_efficiency_1e-9_per_cm_per_sr": null, "lines": [{"frequency_cm-1": 587, "symmetry": "E2g", "kinetic_energy_and_motion": "B 100%; stretches Ru–B"}], "optical_modes_by_where_symmetry_allows_them": {"Raman": "E2g", "infrared": "2A2u + 3E1u", "neither Raman nor infrared": "B1g + B1u + B2u + E2u"}}, "ground_state": {"method": "r²SCAN", "program": "dft", "energy_above_hull_meV_per_atom": 0, "magnetic_order": "ferromagnetic"}, "notes_on_the_results": {"notes": ["In r²SCAN the crystal has no gap, so any laser would be in resonance.", "The lowest frequency is too near zero to tell whether the crystal would distort, since for such a vibration a real one under 56 cm⁻¹ can't be told from an imaginary one.", "An imaginary mode, B1u at 19i cm⁻¹, isn't Raman-active, and so isn't among the lines.", "Its harmonic spectrum, by frozen waves, has a mode of 55i cm⁻¹ at M, so the crystal may distort at 0 K, and all of this is for the undistorted structure. r²SCAN can invent an imaginary mode in a magnetic metal: in our test it gave a stable ferromagnet (hcp Co) a large one, in two programs.", "The remaining notes are on the crystal's structure and ground state.", "The ground state's moments on uranium are the spins alone, without the orbital moments that spin–orbit coupling brings. The real moments on uranium, and their order, may be quite different, and in many such metals they vanish.", "Spin–orbit coupling takes the ground state's density of states at the Fermi level from 0.54 to 0.43 per eV per atom."]}, "run_times": {"this_property": ["r²SCAN finite-difference Γ-point phonons with their ground state (6 atoms, 1,377 k-points, spin-polarised): 3.6 min on 16 vCPUs (Intel Xeon)."]}}